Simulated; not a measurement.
{"formula": "AgZn2InTe4", "space_group": "I-42m", "property": "point defect", "of": {"defect": "Ag on Zn's site"}, "method": {"name": "HSE06 supercell at one k-point, with the atoms held where r²SCAN+rVV10 left them after a search in PBEsol, and corrected for its size", "program": "VASP 6.6.1, with our DFT code for the band gap and the permittivities, and pydefect 0.10.1 for the correction"}, "notes": ["Charges from +1 to −3 were calculated, in a supercell of 48 atoms whose images lie 11.7 Å apart. There, at one mean-value k-point, away from Γ, VASP relaxed 14 defect structures with PBEsol, and then, with r²SCAN+rVV10, the best at each charge that the defect held. A relaxation stops, often at its first step in the second functional, once it is predicted to gain under 4 meV more in the first or 8 meV in the second, and that gain is counted. One that runs out of steps may have up to 50 meV left. The size correction (after Kumagai and Oba) uses a static permittivity of 11.1 to 11.4 by axis.", "Where Ag has a partly filled d or f shell, its levels are less sure, since its structures and spins come from semilocal functionals, and a hybrid too can misplace such a shell.", "Only the nearest neighbours are listed, so longer bonds may be left out.", "The remaining notes are on the crystal's structure and ground state.", "r²SCAN+rVV10 puts Cu's and Ag's filled d levels too high, so such a compound's gap is typically 0.6 to 1.1 eV too narrow, and can close.", "With spin–orbit coupling a gap in r²SCAN+rVV10 is usually too narrow, so it needn't be nearer the real one than the gap without."], "caution": "Some of these results are doubtful; see the notes after them.", "structure": {"cell": {"a": 6.259, "c": 12.526}, "sites": [["Ag", "2a", 0, 0, 0], ["Zn", "4d", 0, 0.5, 0.25], ["In", "2b", 0, 0, 0.5], ["Te", "8i", 0.2472, 0.2472, 0.1335]], "relaxed_in": "r²SCAN+rVV10", "starting_structure": "a calculated one from the Materials Project"}, "values": {"host_band_gap_eV": 1.53, "stable_charges": [0, -1], "transition_levels": [{"charges": "0/-1", "above_valence_band_eV": null, "below_conduction_band_eV": null}]}, "ground_state": {"method": "r²SCAN+rVV10", "program": "our DFT code", "energy_above_hull_meV_per_atom": 10, "magnetic_order": "none"}, "notes_on_the_results": {"notes": ["VASP then ran HSE06 on three of the defect's structures and on the perfect cell, with the atoms held. Those are the states that were stable in r²SCAN or might become so, with any other spin that lay lowest in PBEsol but that neither of the two could hold, and the hybrid hasn't tested any other charge. The valence-band top is the perfect cell's highest level, moved by r²SCAN's step from its k-point to the true top, and the gap of 1.5 eV is HSE06's by our DFT code. These values leave out spin–orbit coupling, which narrows the ground state's gap by 0.24 eV.", "A carrier is widely spread in the hybrid. In so small a cell its exchange with itself and the size correction then make its level too deep, so that isn't settled. In our tests such acceptors came out 0.15 to 0.35 eV deeper than measured.", "As the Fermi level rises through the gap, the defect's charge goes from 0 to −1. (0/−1) isn't settled, and came out 0.15 eV above the valence-band top and 1.38 eV below the conduction-band bottom. No positive state was found to be stable in the gap (though the crossing (+1/0) lies only 0.22 eV inside the valence band).", "Counting from the valence-band top, the study from r²SCAN+rVV10's energies, in the same gap, has (0/−1) shallow, about 0.054 eV from the valence-band top by a hydrogen-like model.", "At a charge of −1, it has 4 Te at 2.76 Å, where Zn had 4 Te at 2.65 Å. At a charge of 0, with one unpaired electron and 55% of the atoms' spin on five Te and one Ag, it has 4 Te at 2.72 to 2.74 Å, where Zn had 4 Te at 2.65 Å.", "At a charge of 0 a carrier has a wide orbital, which in so small a cell gains up to 0.09 eV too much by exchange with itself, so it may be bound that much less."], "on_the_method": {"known_error": "This sort of defect wasn't checked systematically, but donors' levels deeper than 0.1 eV were 0.3 eV from measured ones on average, and anion vacancies' 0.5 eV."}}, "run_times": {"this_property": ["Our DFT code, r²SCAN single point, 2 runs (8 atoms): 7 s (36 k-points) and 28 s (147 k-points) on 4 vCPUs.", "Our DFT code, r²SCAN single point with band energies, 2 runs (8 atoms, 36 k-points): 11 s (bands at 10 k-points) and 14 s (bands at 39 k-points) on 4 vCPUs (Intel Xeon 6975P-C).", "Our DFT code, HSE06 single point with band energies (8 atoms, 75 k-points, bands at 3 k-points): 88 s on 16 vCPUs (AMD EPYC).", "Our DFT code, r²SCAN single point with band energies (8 atoms, 75 k-points, bands at 4 k-points): 11 s on 4 vCPUs (AMD EPYC).", "Our DFT code, r²SCAN DFPT Γ-point phonons, permittivity and Born charges with their ground state (8 atoms, 5×5×5 k-mesh, 7×7×7 k-mesh for the density and further k-points of its own for the field's response): 1.7 min on 16 vCPUs (AMD EPYC).", "pydefect, finite-size charge corrections, 16 runs: 2 to 3 s each on 4 vCPUs (AMD EPYC), summing to 43 s.", "Its runs, timed or not, include those on the perfect crystal, and the semilocal search for the defect's structures."]}}